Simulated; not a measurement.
{"step": "Al(C2H5)3* → Al(C2H5)2* + C2H5*", "covered_by": "CH3CH(CH3)O*, 4 in the cell, or 2.9 a nm²", "face": "γ-TiAl(110)", "about": "Part of a network of reactions for the thermal atomic layer deposition of TiAl on itself. The slab was cut from the crystal at rev-vdW-DF2's lattice (a = 2.808, c = 4.064 Å), and is 8.4 Å thick, with its lowest 57% of atoms held and Al outermost. Its indices are those of the usual four-atom cell, whose a is √2 times that one. In rev-vdW-DF2 it had the lowest surface energy, by only 1 to 3%, of 8 endings of 5 low-index faces that aren't polar, each in its smallest cell, at chemical potentials midway between those of the film's equilibria with its two neighbouring solids. In rev-vdW-DF2's tests of this slab with Cl, CO and an adatom, a finer k-mesh than the energies' moved an energy of adsorption by up to 0.02 eV (1.3%), a wider cell (where the site was the same) by 0.02 eV (1.4%), and more held layers by 0.09 eV (6.0%), where the percentages are of those energies' mean size. The film is taken to be this form of the crystal, though it may grow in another, or be amorphous. The clean slab has no moment in rev-vdW-DF2, but r²SCAN+rVV10 has a magnetic state that is 5 meV an atom lower, which isn't used.", "method": "Plane-wave PAW DFT in our DFT code. rev-vdW-DF2 made the structures and vibrations, from starts that learned potentials proposed, and r²SCAN+rVV10, optB88-vdW and RPBE are single points on those structures. optB88-vdW is close kin to rev-vdW-DF2, so their agreement shows little. RPBE has no dispersion, so it binds large fragments too weakly, to the slab and to each other. A star marks what is adsorbed. Energies are electronic, with no zero-point energy unless they say so. PET-MAD ran with D3 dispersion. The slab is Al48Ti36, with its lowest 48 atoms held, in a cell of 1.37 nm² by 27.5 Å, with a dipole correction. Its k-mesh is 2×2 shifted for structures and 3×3 for energies, which are extrapolated from a Gaussian smearing of 0.2 eV. Each energy had a search for lower electronic states. rev-vdW-DF2's also tested for a magnet, and the other methods have spin only where it found one. In a bond or a structure the slab's atoms are marked (s) and the layer's (l), and z is from the slab's highest atom under the layer alone. Atoms count as bonded within 1.22 times the sum of their covalent radii plus 0.1 Å, and hollows of different stacking aren't told apart. Wavenumbers are with the slab held still, so by the reduced mass the stretch of a bond to one of its atoms is too low, by up to about half where that atom is much the lighter. The layer is held still too, so the stretch of a heavy atom's bond to one of its light atoms can be several times too low. The layer's copies are spectators, and whatever the equation names is added to them. Every structure has that same count, which stay whole on the slab but are arranged anew, and its energy is taken against the layer alone, as its own search arranged it, which needn't be the lowest way. What is added can squeeze the spectators into the rest of a small cell, which can cost more than on a wide face at this coverage. Only a metal atom that is added, bare or in a complex, may bond to spectators, and not if one of its ligands is their like. Any other bond to one counts as another species, and so as another step. Whether such a layer would form, or last at a process's temperature, isn't tested here. Each reactant and product is at its lowest found, in a cell of its own with the whole layer. But Al(C2H5)3* was sought by landing the free molecule, so a lower form may lie behind a barrier. A path may pass through such a form, and the values still count from the given one.", "the_layer_alone_in_rev-vdW-DF2": {"copies_by_their_bonds": {"O to 2 Al": 4}}, "search": "The learned potential PET-MAD began 18 scans and 40 guesses with the bonds half made, tried tops in 112 further arrangements of the spectators, and refined the lowest. DFT tried 4 of its lowest paths, and a lower one may exist. Moves between sites, of the spectators too, are taken to be faster than the step.", "known_errors": ["Against 15 barriers of small molecules on Ru, Rh, Ir and NiAl, derived from measurements (three are those of functionals that match molecular beams, one of them RPBE), the mean absolute error was 0.41 eV (46% of the mean size) in rev-vdW-DF2, 0.50 (55%) in r²SCAN+rVV10, 0.35 (39%) in optB88-vdW and 0.16 (18%) in RPBE. On average rev-vdW-DF2 put the 7 from the gas 0.56 eV (77%) too low, the 5 splittings on the surface 0.29 eV (31%) too low and the 3 recombinations 0.28 eV (22%) too high. In rev-vdW-DF2, 29 differences between them of over 0.2 eV (0.87 on average) were 58% off, and 86% had the right sign. So rev-vdW-DF2 missed our pass mark (0.2 eV and 25%, with differences under 50% off and 85% right in sign). RPBE met it. Trends between faces are barely tested. No measured case had a halogen, a precursor or a large ligand, or was on Mo or a silicide.", "In all 26 whole reactions that were checked against tabulated enthalpies (of metal halides, carbonyls and RuO₄), all four methods put the way from the gaseous precursor to the film too far uphill, by a mean 1.6 to 1.9 eV a molecule (47% to 57% of the mean size). Their spread doesn't show this error, and how it's shared among the steps is unknown.", "That check is of clean faces. Among spectators only two values were checked, water's binding among O on Ru and CO's barrier to burning among O on Rh (with 0.44 of a layer, against the measured 0.5), and the mean absolute error was 0.18 eV (20% of the mean size) in rev-vdW-DF2, 0.33 (37%) in r²SCAN+rVV10, 0.18 (21%) in optB88-vdW and 0.27 (30%) in RPBE. These are too few for a pass.", "A lower arrangement may exist. A fragment that is no step's reactant has seldom had such a start.", "Of 161 random states and tops on covered faces, a search twice as long from another seed found one lower by over 0.1 eV for 29 (18%), by 1.12 eV at most, and only a higher one for 25. It found one for 1 of the 2 that had none.", "In 14 random cases with no spin in the narrower cells, VASP's r²SCAN+rVV10 gave the saddles' heights over their two ends within 0.008 eV of this program's on average (1.0% of their mean size), and 0.04 eV at worst."], "outcome": "The top is a saddle that was converged on DFT's forces, with a negative curvature along its mode. DFT relaxations from its two sides gave the structures before and after it. Those could stop at 0.05 eV/Å, so either may be a shelf and no true minimum.", "top_above_the_reactants_eV": {"covered": {"rev-vdW-DF2": 0.14, "r²SCAN+rVV10": 0.07, "optB88-vdW": 0.2, "RPBE": 0.29, "range": "0.22 eV, 126% of their mean size (0.13 eV without RPBE)"}, "clean": {"rev-vdW-DF2": 0.02, "r²SCAN+rVV10": 0.03, "optB88-vdW": 0.03, "RPBE": 0.01}}, "top_above_the_free_molecule_eV": {"covered": {"rev-vdW-DF2": -0.88, "r²SCAN+rVV10": -1.08, "optB88-vdW": -1.06, "RPBE": 1.4, "range": "2.48 eV, 224% of their mean size (0.20 eV without RPBE)", "signs": "differ, but only by RPBE's"}, "clean": {"rev-vdW-DF2": -1.12, "r²SCAN+rVV10": -1.31, "optB88-vdW": -1.11, "RPBE": 0.13}}, "rise_of_the_top_from_the_clean_face_eV": {"rev-vdW-DF2": 0.25, "r²SCAN+rVV10": 0.23, "optB88-vdW": 0.04, "RPBE": 1.27, "range": "1.23 eV, 275% of their mean size (0.21 eV without RPBE)", "signs": "agree"}, "rates": {"about": "By transition-state theory, at kT/h over the highest in free energy of the top and the two sides, with no tunnelling, diffusion or count of equivalent paths. Where two fragments meet, a constant is per site, and is to be multiplied by both coverages. The adsorbate's atoms vibrate harmonically on a rigid slab, with imaginary modes and those under 50 cm⁻¹ raised to that, which understates the entropy of what is loosely bound. They leave out the layer's own vibrations and the entropy of its arrangements. The products apart have no energy here, so no rise to them is counted.", "°C": [200, 300, 400], "forward": {"rev-vdW-DF2_zero_point_change_to_the_top_eV": 0.0, "rev-vdW-DF2_prefactor_over_the_top_at_300_°C_per_s": "2.8e+11", "log10_rate_constant_per_s": {"rev-vdW-DF2": [9.9, 10.2, 10.3], "r²SCAN+rVV10": [10.7, 10.8, 10.9], "optB88-vdW": [9.3, 9.7, 9.9], "RPBE": [8.3, 8.9, 9.3], "range": [2.4, 1.9, 1.6], "range_without_RPBE": [1.4, 1.1, 1.0]}}, "from_the_gas": {"about": "Of an ideal gas that is trapped at every collision, and then either leaves or takes this step, on 15 sites a nm². It assumes a free way to where the path begins, which may be a ready hole in the layer, so the real chance may be orders of magnitude lower.", "collisions_per_site_and_s_at_10_Pa": [7600.0, 6900.0, 6300.0], "log10_chance_per_collision_if_the_way_in_is_free": {"rev-vdW-DF2": [0.0, -0.5, -1.4], "r²SCAN+rVV10": [0.0, 0.0, -0.2], "optB88-vdW": [0.0, 0.0, -0.3], "RPBE": [-23.1, -20.4, -18.4], "range": [23.1, 20.4, 18.2], "range_without_RPBE": [0.0, 0.5, 1.2]}}}, "in_rev-vdW-DF2": {"apart": {"Al(C2H5)3*": "Al to 1 Al"}, "along_the_path": {"before": {"eV_against_the_top_on_the_structures_mesh": -0.13, "parting_Al1–C16_Å": 2.04, "bonded": "Al to 1 Al"}, "top": {"eV_against_the_top_on_the_structures_mesh": 0.0, "parting_Al1–C16_Å": 2.56, "bonded": "Al to 4 Al and 1 Ti; C to 1 Al"}, "after": {"eV_against_the_top_on_the_structures_mesh": -0.02, "parting_Al1–C16_Å": 3.0, "bonded": "Al to 4 Al and 1 Ti; C to 1 Al"}}, "at_the_top": {"bonds_to_the_slab_Å": {"Al1–Al(s)": [2.79, 3.0, 3.14, 3.15], "Al1–Ti(s)": [2.93], "C16–Al(s)": [2.13]}, "own_bonds_Å": {"Al1–C2": 2.02, "C2–C5": 1.54, "Al1–C9": 2.05, "C9–C12": 1.54, "C16–C19": 1.53}, "bader_charge_e": -0.81, "bader_charges_e": {"Al1": 1.52, "C2": -0.62, "C5": 0.03, "C9": -0.61, "C12": 0.03, "C16": -0.74, "C19": 0.04}, "work_function_eV": {"the_layer_alone": 3.07, "with_it": 3.33}, "wavenumbers_cm-1": "21 75 82 94 120 125 129 151 170 172 195 207 217 219 258 268 270 342 360 461 496 518 562 608 881 883 895 926 939 941 975 981 997 1148 1158 1162 1204 1215 1233 1348 1349 1355 1356 1380 1392 1432 1441 1447 1449 1452 1460 2732 2871 2883 2901 2903 2910 2915 2933 2949 2953 2964 2991 3003 3013 3044", "to_the_nearest_spectators_Å": ["H10–H(l) 2.05", "H20–H(l) 2.21", "H11–H(l) 2.40"], "structure_Å": "Al1 0.00 0.00 1.65; C2 -0.12 1.65 2.81; H3 -1.22 1.71 2.95; H4 0.13 2.56 2.25; C5 0.55 1.64 4.19; H6 0.19 2.45 4.84; H7 0.39 0.70 4.73; H8 1.64 1.77 4.10; C9 -1.08 -1.40 2.68; H10 -0.68 -2.41 2.48; H11 -2.08 -1.42 2.17; C12 -1.39 -1.21 4.17; H13 -2.16 -1.91 4.53; H14 -0.49 -1.36 4.80; H15 -1.75 -0.19 4.38; C16 2.40 -0.59 2.30; H17 2.06 0.44 2.54; H18 3.45 -0.39 1.98; C19 2.43 -1.42 3.59; H20 2.96 -2.36 3.44; H21 2.93 -0.88 4.41; H22 1.42 -1.67 3.94; Ti(s) 0.03 0.13 -1.28; Al(s) 2.11 -1.23 0.29; Al(s) -2.11 -1.24 -0.09; Al(s) 2.05 1.60 -0.13; Al(s) -2.08 1.54 -0.12; H(l) 0.98 -3.57 2.75; H(l) 4.57 -3.43 2.36; H(l) -3.28 -3.45 2.63"}}, "notes": ["Al(C2H5)3* is bound differently on the clean face (Al to 2 Al and 1 Ti; C to 1 Al (×2)), so the two faces' values are of unlike states.", "In RPBE the reactant lies above the free molecule at this structure, so barriers and rates from that state mean little there."], "doubts": ["The barrier to getting through the layer from the gas has no estimate here, and may be what limits this step.", "Some of these results are doubtful; see the notes after them."], "notes_on_the_results": {"doubts": ["On PET-MAD 15 of 56 starts of Al(C2H5)3* broke up, so it may split where it reaches the slab, as most of those starts put it in a ready hole in the layer. Its state is only the lowest that stayed whole.", "In rev-vdW-DF2 2 of 5 starts of Al(C2H5)3* on the clean face didn't stay as they were. The lowest of those became Al(C2H5)* + 2 C2H5*, 0.29 eV below the given state, which may be short-lived.", "On PET-MAD 59 of 112 starts of Al(C2H5)3* on the clean face broke up, so it may split as it lands. Its state is only the lowest that stayed whole.", "On a rigid slab the saddle has no imaginary mode, so its lowest one is left out of the rates."]}, "run_times": ["a search for a fragment's layers with the learned potential PET-MAD (216 atoms): 9,014 s on 16 vCPUs (AMD EPYC).", "anneals by molecular dynamics, and relaxations with a learned potential, and not DFT (128 atoms): 111 s on one shared H100.", "relaxations with a learned potential, and not DFT (128 atoms): 2 s on one shared H100.", "rev-vdW-DF2 relaxation of a slab in our DFT code, 5 runs (128 atoms): 238 to 508 s each on 16 vCPUs (AMD EPYC).", "rev-vdW-DF2 single point on a slab in our DFT code, with a search for lower electronic states, 3 runs (128 to 150 atoms): 29 to 485 s each on 16 vCPUs (AMD EPYC).", "a search for a fragment's poses with the learned potential PET-MAD (106 atoms): 2,260 s on 16 vCPUs (AMD EPYC).", "a search for a step's saddles with the learned potential PET-MAD, 2 runs (106 to 150 atoms): 2,173 to 3,871 s each on 16 vCPUs (AMD EPYC, Intel Xeon).", "a search for a fragment's poses among spectators with the learned potential PET-MAD (150 atoms): 2,101 s on 16 vCPUs (AMD EPYC).", "rev-vdW-DF2 search for a saddle and its ends in our DFT code, with the learned potential PET-MAD choosing the steps (150 atoms): 2,477 s on 16 vCPUs (Intel Xeon).", "r²SCAN+rVV10 single point on a slab in our DFT code, with a search for lower electronic states, 2 runs (128 to 150 atoms): 255 to 552 s each on 16 vCPUs (AMD EPYC, Intel Xeon).", "optB88-vdW single point on a slab in our DFT code, with a search for lower electronic states, 2 runs (128 to 150 atoms): 69 to 82 s each on 16 vCPUs (AMD EPYC).", "RPBE single point on a slab in our DFT code, with a search for lower electronic states, 2 runs (128 to 150 atoms): 69 to 163 s each on 16 vCPUs (AMD EPYC, Intel Xeon).", "rev-vdW-DF2 force constants of an adsorbate by finite differences in our DFT code, 4 runs (150 atoms): 593 to 1,778 s each on 16 vCPUs (AMD EPYC, Intel Xeon)."]}